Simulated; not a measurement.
{"step": "cyclo[CH(SiI)CHCHCHCH]* → cyclo[CH(Si)CHCHCHCH]* + I*", "face": "CoSi₂(110)", "about": "Part of a network of reactions for the thermal atomic layer deposition of CoSi2 on itself. The slab was cut from the crystal at rev-vdW-DF2's lattice (a = 5.349 Å), and is 7.6 Å thick, with its lowest 60% of atoms held and Co and Si outermost. In rev-vdW-DF2 its surface energy is 16% above that of the lowest face that was tried, (111), at chemical potentials midway between those of the film's equilibria with its two neighbouring solids. In rev-vdW-DF2's tests of this slab with Cl, CO and an adatom, a finer k-mesh than the energies' moved an energy of adsorption by up to 0.03 eV (1.8%), a wider cell (where the site was the same) by 0.02 eV (1.3%), and more held layers by 0.03 eV (1.8%), where the percentages are of those energies' mean size.", "method": "Plane-wave PAW DFT in our DFT code. rev-vdW-DF2 made the structures and vibrations, from starts that learned potentials proposed, and r²SCAN+rVV10, optB88-vdW and RPBE are single points on those structures. optB88-vdW is close kin to rev-vdW-DF2, so their agreement shows little, and RPBE has no dispersion, so it binds large fragments too weakly. A star marks what is adsorbed. Each fragment is alone in its cell on a clean face, where a film that grows is crowded and rough. Energies are electronic, with no zero-point energy unless they say so. The slab is Co30Si60, with its lowest 54 atoms held, in a cell of 1.21 nm² by 25 Å, with a dipole correction. Its k-mesh is 2×2 shifted for structures and 3×3 shifted for energies, which are extrapolated from a Gaussian smearing of 0.2 eV. Each energy had a search for lower electronic states. rev-vdW-DF2's also tested for a magnet, and the other methods have spin only where it found one. Wavenumbers are with the slab held still, so by the reduced mass the stretch of a bond to one of its atoms is too low, by up to about half where that atom is much the lighter. Reactants and products are each at their lowest found, and apart, from runs that aren't among those timed here. Atoms count as bonded within 1.22 times the sum of their covalent radii plus 0.1 Å, and hollows of different stacking aren't told apart.", "search": "The learned potential PET-MAD began 18 scans and 40 guesses with the bonds half made, and refined the lowest, which it also tried at 24 other places. Another learned potential climbed from 32 copies of the lowest tops. DFT tried 3 of the lowest paths, and a lower one may exist. Moves between sites and conformers are taken to be faster than the step. One calculator jumped between all these structures, which is the likely cause of any warning on its trajectory's energy.", "known_errors": ["Against 15 barriers of small molecules on Ru, Rh, Ir and NiAl, derived from measurements (three are those of functionals that match molecular beams, one of them RPBE), the mean absolute error was 0.41 eV (46% of the mean size) in rev-vdW-DF2, 0.50 (55%) in r²SCAN+rVV10, 0.35 (39%) in optB88-vdW and 0.16 (18%) in RPBE. On average rev-vdW-DF2 put the 7 from the gas 0.56 eV (77%) too low, the 5 splittings on the surface 0.29 eV (31%) too low and the 3 recombinations 0.28 eV (22%) too high. In rev-vdW-DF2, 29 differences between them of over 0.2 eV (0.87 on average) were 58% off, and 86% had the right sign. So rev-vdW-DF2 missed our pass mark (0.2 eV and 25%, with differences under 50% off and 85% right in sign). RPBE met it. Trends between faces are barely tested. No measured case had a halogen, a precursor or a large ligand, or was on Mo or a silicide.", "A random 162 steps were searched again on PET-MAD alone, about three times as hard and from another seed. In rev-vdW-DF2 its top was over 0.1 eV lower (about 14% of a typical barrier) in 24, and that much higher in 11. Only 10 of the lower ones were converged saddles that lead to the products, and those were at most 0.5 eV lower.", "As a test of the program alone, VASP made r²SCAN+rVV10 single points on the same structures for 1099 steps of smaller fragments without spin. Its barriers differed from our DFT code's by a mean 0.004 eV (0.6% of their mean size), and by at most 0.03."], "outcome": "The top is a saddle that was converged on DFT's forces, with a negative curvature along its mode. DFT relaxations from its two sides gave the structures before and after it. Those could stop at 0.05 eV/Å, so either may be a shelf and no true minimum.", "top_above_the_reactants_eV": {"rev-vdW-DF2": 0.16, "r²SCAN+rVV10": 0.28, "optB88-vdW": 0.16, "RPBE": -0.09, "range": "0.37 eV, 214% of their mean size (0.12 eV without RPBE)"}, "reaction_energy_eV": {"rev-vdW-DF2": -0.22, "r²SCAN+rVV10": -0.3, "optB88-vdW": -0.18, "RPBE": -0.62, "range": "0.44 eV, 133% of their mean size (0.12 eV without RPBE)", "signs": "agree"}, "rates": {"about": "By transition-state theory, at kT/h over the highest in free energy of the top and the two sides, with no tunnelling, diffusion or count of equivalent paths. Where two fragments meet, a constant is per site, and is to be multiplied by both coverages. The adsorbate's atoms vibrate harmonically on a rigid slab, with imaginary modes and those under 50 cm⁻¹ raised to that, which understates the entropy of what is loosely bound.", "°C": [200, 300, 400], "forward": {"rev-vdW-DF2_zero_point_change_to_the_top_eV": -0.03, "rev-vdW-DF2_prefactor_over_the_top_at_300_°C_per_s": "9.8e+13", "log10_rate_constant_per_s": {"rev-vdW-DF2": [12.6, 12.9, 13.1], "r²SCAN+rVV10": [11.2, 11.8, 12.2], "optB88-vdW": [12.5, 12.8, 13.1], "RPBE": [13.0, 13.1, 13.1], "range": [1.8, 1.3, 0.9], "range_without_RPBE": [1.4, 1.1, 0.9]}}, "backward": {"rev-vdW-DF2_zero_point_change_to_the_top_eV": -0.01, "rev-vdW-DF2_prefactor_over_the_top_at_300_°C_per_s": "5.6e+11", "log10_rate_constant_per_s": {"rev-vdW-DF2": [7.8, 8.5, 9.0], "r²SCAN+rVV10": [5.6, 6.7, 7.5], "optB88-vdW": [8.1, 8.8, 9.2], "RPBE": [4.0, 5.1, 6.0], "range": [4.1, 3.7, 3.2], "range_without_RPBE": [2.5, 2.1, 1.7]}}}, "in_rev-vdW-DF2": {"apart": {"cyclo[CH(SiI)CHCHCHCH]*": "Si to 1 Co and 2 Si; C to 1 Si (×2); C to 1 Co (×2)", "I*": "I to 1 Co and 1 Si", "cyclo[CH(Si)CHCHCHCH]*": "Si to 2 Co and 4 Si"}, "along_the_path": {"before": {"eV_against_the_top_on_the_structures_mesh": -0.04, "parting_I1–Si2_Å": 2.65, "bonded": "I to 1 Co; Si to 1 Co and 2 Si; C to 1 Co (×2)"}, "top": {"eV_against_the_top_on_the_structures_mesh": 0.0, "parting_I1–Si2_Å": 2.94, "bonded": "I to 1 Co; Si to 1 Co and 4 Si; C to 1 Co (×2)"}, "after": {"eV_against_the_top_on_the_structures_mesh": -0.46, "parting_I1–Si2_Å": 4.16, "bonded": "I to 1 Co and 1 Si; Si to 2 Co and 4 Si"}}, "at_the_top": {"bonds_to_the_slab_Å": {"I1–Co(s)": [2.67], "Si2–Co(s)": [2.47], "Si2–Si(s)": [2.5, 2.52, 2.79, 2.89], "C9–Co(s)": [2.3], "C11–Co(s)": [2.25]}, "own_bonds_Å": {"I1–Si2": 2.94, "Si2–C3": 1.95, "C3–C5": 1.49, "C5–C7": 1.36, "C7–C9": 1.46, "C3–C11": 1.51, "C9–C11": 1.41}, "bader_charge_e": -0.18, "bader_charges_e": {"I1": -0.37, "Si2": 0.78, "C3": -0.57, "C5": -0.04, "C7": -0.03, "C9": -0.1, "C11": -0.13}, "work_function_eV": {"clean": 5.09, "with_it": 4.67}, "d_band_centre_of_the_bonded_atoms_when_clean_eV": -1.17, "largest_move_of_a_slab_atom_Å": 0.31, "wavenumbers_cm-1": "39i 34 51 86 91 108 140 156 202 228 283 426 546 678 747 766 792 798 875 906 923 939 973 1009 1055 1089 1191 1253 1340 1376 1519 2991 3099 3107 3114 3127", "structure_Å": "I1 0.00 0.00 2.81; Si2 2.38 0.80 1.29; C3 3.44 1.11 2.89; H4 3.17 0.36 3.65; C5 3.28 2.54 3.27; H6 2.34 2.96 3.63; C7 4.42 3.23 3.00; H8 4.56 4.30 3.13; C9 5.44 2.32 2.48; H10 6.51 2.52 2.52; C11 4.88 1.03 2.41; H12 5.45 0.11 2.49; Co(s) 0.30 0.08 0.16; Si(s) 2.24 -1.37 0.04; Si(s) 0.90 2.37 0.00; Si(s) 4.58 -0.50 -0.06; Si(s) 3.28 3.10 -0.01; Co(s) 5.16 1.70 0.28"}}, "notes": ["In RPBE the top lies below the reactants or the products, so the barrier is only the rise to the higher of those."], "run_times": ["a search for a fragment's poses with the learned potential PET-MAD (102 atoms): 1,315 s on 16 vCPUs (Intel Xeon).", "a search for a step's saddles with the learned potential PET-MAD (102 atoms): 1,082 s on 16 vCPUs (AMD EPYC).", "rev-vdW-DF2 search for a saddle and its ends in our DFT code, with the learned potential PET-MAD choosing the steps, 2 runs (102 atoms): 468 to 1,102 s each on 16 vCPUs (AMD EPYC, Intel Xeon).", "rev-vdW-DF2 relaxation of a slab in our DFT code (90 atoms): 25 s on 16 vCPUs (AMD EPYC).", "rev-vdW-DF2 single point on a slab in our DFT code, with a search for lower electronic states, 3 runs (90 to 102 atoms): 59 to 470 s each on 16 vCPUs (AMD EPYC, Intel Xeon).", "r²SCAN+rVV10 single point on a slab in our DFT code, with a search for lower electronic states, 2 runs (90 to 102 atoms): 132 to 358 s each on 16 vCPUs (AMD EPYC).", "optB88-vdW single point on a slab in our DFT code, with a search for lower electronic states, 2 runs (90 to 102 atoms): 47 to 154 s each on 16 vCPUs (AMD EPYC, Intel Xeon).", "RPBE single point on a slab in our DFT code, with a search for lower electronic states, 2 runs (90 to 102 atoms): 38 to 51 s each on 16 vCPUs (AMD EPYC).", "searches for saddles and their ends with a learned potential, and not DFT (102 atoms): 24 s on one shared H100.", "rev-vdW-DF2 force constants of an adsorbate by finite differences in our DFT code, 2 runs (102 atoms): 516 to 1,108 s each on 16 vCPUs (AMD EPYC, Intel Xeon)."]}